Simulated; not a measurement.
{"formula": "AgCd2GaTe4", "space_group": "I-42m", "property": "electronic permittivity and Born charges", "method": {"name": "HSE06 perturbation theory, with the ions held, on the structure from r²SCAN+rVV10", "program": "dft", "known_error": "In our tests of HSE06 on 19 crystals without moments, the electronic permittivity was typically 2% from the measured one, and at worst 35% too low."}, "notes": ["The structure's stability wasn't tested in HSE06.", "The values leave out spin–orbit coupling.", "The remaining notes are on the crystal's structure and ground state.", "r²SCAN+rVV10 puts Cu's and Ag's filled d levels too high, so such a compound's gap is typically 0.6 to 1.1 eV too narrow, and can close.", "With spin–orbit coupling a gap in r²SCAN+rVV10 is usually too narrow, so it needn't be nearer the real one than the gap without."], "caution": "Some of these results are doubtful; see the notes after them.", "values": {"electronic_permittivity": null, "refractive_index": null, "principal_refractive_indices": null, "birefringence": null, "reflectance_below_the_gap": null, "electronic_polarisability_Å3_per_formula_unit": null, "electronic_permittivity_tensor": null, "born_charges_e": null}, "structure": {"cell": {"a": 6.426, "c": 12.538}, "sites": [["Ag", "2a", 0, 0, 0], ["Cd", "4d", 0, 0.5, 0.25], ["Ga", "2b", 0, 0, 0.5], ["Te", "8i", 0.2396, 0.2396, 0.3823]], "relaxed_in": "r²SCAN+rVV10", "starting_structure": "a guess, made by putting other elements into another crystal's structure, and relaxing or resizing it with learned potentials"}, "ground_state": {"method": "r²SCAN+rVV10", "program": "dft", "energy_above_hull_meV_per_atom": 6, "magnetic_order": "none"}, "notes_on_the_results": {"notes": ["The numbers that follow are only as calculated, and are too unsure to count as results. The response to a field didn't converge with the k-points of our usual mesh, and no finer one was run.", "Electronic permittivity ε∞, with the ions held: 7.29 in the plane of a and b and 7.26 along c, with a mean of 7.28. Well below the gap and above the vibrations, the mean gives a refractive index of 2.699, and the birefringence is 0.005, with the lower index for a field along c.", "Born charges in e, as means over directions: Ag +1.11 (principal values +0.88, +1.23 and +1.23), Cd +2.23, Ga +2.58, Te −2.04 (principal values −2.50, −2.07 and −1.54).", "Where the gap without exact exchange is narrow or closed, as it is here, HSE06's electronic permittivity can be far off."]}, "run_times": {"this_property": ["HSE06 single point (8 atoms, 32 k-points): 30 s on 16 vCPUs (AMD EPYC).", "HSE06 DFPT permittivity and Born charges with their ground state (8 atoms, 32 k-points): 11 min on 32 vCPUs (AMD EPYC).", "Together these used 5.8 vCPU-hours."]}}